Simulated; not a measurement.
{"formula": "RuSe2", "space_group": "Pa-3", "property": "self-trapping of a carrier as a small polaron", "of": {"carrier": "electron"}, "method": {"name": "r²SCAN supercell at one k-point, searched from several distortions in PBEsol, with the carrier's self-interaction avoided by taking its energy from an orbital of the distorted, neutral cell and its forces from a run with a twentieth of it", "program": "VASP 6.6.1, with our DFT code for the permittivities", "known_error": "In 34 cases in oxides and halides, of which only three were free holes, it agreed with measurement on whether a carrier traps itself."}, "notes": ["A starting distortion around a single atom was calculated for Ru, and for no other element."], "values": {"trapping_energy_eV": 0.0}, "structure": {"cell": {"a": 5.971}, "sites": [["Ru", "4a", 0, 0, 0], ["Se", "8c", 0.3803, 0.3803, 0.3803]], "relaxed_in": "r²SCAN", "starting_structure": "a measured one from the Crystallography Open Database"}, "ground_state": {"method": "r²SCAN", "program": "our DFT code", "energy_above_hull_meV_per_atom": 0, "magnetic_order": "none"}, "notes_on_the_results": {"notes": ["The supercell has 48 atoms, and its images lie 10.3 Å apart. In that cell, at one mean-value k-point, away from Γ, VASP relaxed two starting distortions with PBEsol, in which none bound the electron, and then the likeliest of them with r²SCAN. In r²SCAN, at that k-point, the undistorted cell's lowest empty orbital is 67% on Se and 33% on Ru, counting only what lies within spheres about the atoms, which would miss much of it if it is s-like.", "No self-trapped electron was found. From the likeliest starting structure it spread too far to count as localised in both functionals, even when the forces that it exerts on the atoms were artificially increased. So the trapping energy is given as 0. A large polaron, wider than the cell, isn't ruled out.", "The remaining notes are on the crystal's structure and ground state.", "At its size, the gap in r²SCAN is typically 20 to 40% too narrow, by our tests, and can be under half the real one."]}, "run_times": {"this_property": ["Our DFT code, r²SCAN single point (12 atoms, 54 k-points): 4 s on 4 vCPUs (AMD EPYC).", "Our DFT code, r²SCAN DFPT Γ-point phonons, permittivity and Born charges with their ground state (12 atoms, 108 k-points, further k-points of its own for the field's response): 57 s on 16 vCPUs (AMD EPYC)."]}}